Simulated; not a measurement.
{"formula": "CaPtCu", "space_group": "Imma", "property": "optical response and colour of a metal", "method": {"name": "r²SCAN", "program": "dft", "known_error": "In our tests on 21 metals, its reflectance near 633 nm missed the measured one by 4 percentage points in the median, but by 19 to 28 in copper, TiN and AuAl₂, and in an earlier test by 38 in VN."}, "notes": ["The spectrum is that of independent particles, without local fields or spin–orbit coupling. The free electrons' damping isn't calculated, but taken as 0.1 eV. The transitions between bands are smeared by 0.1 eV, and their lifetimes, which would smooth peaks and dips, are left out.", "A reflectance is a flat surface's at normal incidence, and the colour is that of its mirror reflection in daylight. They and ε are means over polarisations. The film is free-standing and has that mean ε, and the sunlight is AM1.5G. The sphere is far smaller than the wavelength, and a value for a range is a mean over photon energy.", "r²SCAN puts the filled d bands of Cu too high, so any transitions from them begin too low, in a true metal by some tenths of an eV.", "The lowest plasmon is taken as the first energy at which ε₁ rises through zero with an ε₂ under 2, or under 5 if that zero is sharp. The strongest peak of energy loss can lie far higher. Over 8 eV ε₁ often grazes zero, so the plasmon can be many eV wide, and another zero could have counted. Its energy hasn't been tested against measurement."], "values": {"unscreened_plasma_energy_of_free_electrons_eV": 4.04, "least_unscreened_plasma_energy_over_polarisations_eV": 3.77, "polarisation_of_plasmon_and_onset": "along c", "lowest_plasmon_eV": 9.53, "interband_onset_eV": null, "reflectance_percent": {"450 nm": 53, "550 nm": 53, "633 nm": 58, "650 nm": 60}, "permittivity_at_633_nm": {"ε1": -6.0, "ε2": 16}, "interband_ε2": {"0.5 eV": 23, "0.75 eV": 41, "1 eV": 51, "1.25 eV": 38, "1.5 eV": 26, "2 eV": 16, "3 eV": 11, "5 eV": 5.1}, "plasmonic_quality_−ε1/ε2_at_633_nm": 0.37, "colour_CIELAB": {"L*": 79, "a*": 3, "b*": 1, "C*": 3}, "sunlight_absorbed_by_an_opaque_piece_percent": 39, "daylight_through_a_10_nm_film_percent": 29, "width_of_hyperbolic_range_eV": 0.0, "absorption_of_a_small_sphere_in_water_um2_per_um3": {"400 to 700 nm": 20, "700 to 1350 nm": 4.7}, "mean_interband_ε2_from_800_to_2500_nm": 38}, "structure": {"cell": {"a": 5.079, "b": 5.573, "c": 7.404}, "sites": [["Ca", "4e", 0, 0.25, 0.6244], ["Pt", "4a", 0, 0, 0], ["Cu", "4c", 0.25, 0.25, 0.25]], "relaxed_in": "r²SCAN", "starting_structure": "a calculated one from the Alexandria database"}, "ground_state": {"method": "r²SCAN", "program": "dft", "energy_above_hull_meV_per_atom": 0, "magnetic_order": "none"}, "notes_on_the_results": {"notes": ["The free electrons' plasma energy is 4.04 eV (4.1 along a, 3.8 along b and 4.2 along c). The plasmon is given for light polarised along c, where the crystal conducts best. That polarisation's ε₁ first rises through zero at 0.61 eV, but with an ε₂ of 39 that is too damped to count as a plasmon. The lowest zero that is sharp, or has little loss, is the plasmon at 9.53 eV.", "Up to 8 eV, the mean ε₂ of the transitions between bands has a local peak of 52 at 1.0 eV. For light polarised along c, the ε₂ of the transitions between bands is already over 1 at 0.3 eV, the lowest energy that is looked at, so no onset is given. A clear window, in which it stays under 1 just above the plasmon, is looked for only where the plasmon lies under 5 eV.", "At 633 nm, by axis, ε is −2.7 + 12i along a, −6.0 + 22i along b and −9.2 + 14i along c. Depending on the polarisation, it reflects 51% along a, 61% along b and 64% along c, a contrast of 13 points.", "The absorption of a small sphere of it in water has no strong, clear peak between 0.5 and 5 eV, but rises to 72 μm² per μm³ by 5 eV. The sphere's plasmon needs ε₁ near −3.5 and a small ε₂.", "From 4.25 eV to 5.60 eV, ε₁ is negative for one polarisation and positive for another, and that is the widest of several such stretches. But to count as hyperbolic it has to be larger in size than ε₂ in both, and no such range is 0.05 eV wide. Within that stretch it comes nearest at 5.04 eV, where ε is 1.4 + 6.1i along a, −1.4 + 4.5i along b and 0.47 + 4.9i along c."]}, "run_times": {"this_property": ["r²SCAN single point with independent-particle optics (6 atoms, 576 k-points, 52 empty bands): 23 min on 4 vCPUs (AMD EPYC)."]}}